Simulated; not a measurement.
{"series": "Ru(C2H5)(CO)* → Ru(C2H5)* + CO*, on the clean faces of conductors", "what_changes": "the face", "about": "These values are gathered from the members' own records, and the series may have further members that aren't given here. A pair of members is compared in the methods that have both. The methods disagree on it if two put it in opposite orders, each by more than any stated margin, and it's otherwise too close to tell if one is within that margin. Signs are counted likewise. A percentage is null where the mean size is within the margin. Agreement between methods doesn't show that they're right.", "quantities": [{"quantity": "the reaction's energy, in eV", "methods_and_checks": ["Plane-wave PAW DFT. rev-vdW-DF2 made the structures and vibrations, from starts that learned potentials proposed, and r²SCAN+rVV10, optB88-vdW and RPBE are single points on those structures. optB88-vdW is close kin to rev-vdW-DF2, so their agreement shows little, and RPBE has no dispersion, so it binds large fragments too weakly. A star marks what is adsorbed. Each fragment is alone in its cell on a clean face, where a film that grows is crowded and rough. Energies are electronic, with no zero-point energy unless they say so. Against 9 binding energies of H, O and small molecules on Ru, Rh and Ir, derived from measurements, the mean absolute error was 0.33 eV (29% of the mean size) in rev-vdW-DF2, 0.49 (43%) in r²SCAN+rVV10, 0.33 (29%) in optB88-vdW and 0.29 (25%) in RPBE. In rev-vdW-DF2, all of them were too strong. RPBE's error is mostly that of NH₃ and two alkanes, which it binds too weakly or not at all. In rev-vdW-DF2, 7 differences between them of over 0.2 eV (0.61 on average) were 25% off, and 100% had the right sign. So rev-vdW-DF2 missed our pass mark (0.2 eV and 25%, with differences under 50% off and 85% right in sign). Trends between faces are barely tested. No measured case had a halogen, a precursor or a large ligand, or was on Mo or a compound. In all 26 whole reactions that were checked against tabulated enthalpies (of metal halides, carbonyls and RuO₄), all four methods put the way from the gaseous precursor to the film too far uphill, by a mean 1.6 to 1.9 eV a molecule (47% to 57% of the mean size). Their spread doesn't show this error, and how it's shared among the steps is unknown."], "members": [{"member": "Ru(0001)", "rev-vdW-DF2": -0.07, "r²SCAN+rVV10": -0.06, "optB88-vdW": -0.13, "RPBE": -0.3}, {"member": "Ru(10-11)", "rev-vdW-DF2": -0.28, "r²SCAN+rVV10": -0.21, "optB88-vdW": -0.36, "RPBE": -0.51}, {"member": "Ru(10-15)", "rev-vdW-DF2": -0.27, "r²SCAN+rVV10": -0.35, "optB88-vdW": -0.17, "RPBE": 0.05}], "agreement": {"margin": 0.05, "all methods but RPBE": {"on_each_member's_sign": {"agree": 3, "disagree": 0}, "on_each_pair's_order": {"agree": 1, "disagree": 1, "too_close_to_tell": 1}}, "all methods": {"on_each_member's_sign": {"agree": 2, "disagree": 0, "too_close_to_tell": 1}, "on_each_pair's_order": {"agree": 1, "disagree": 2}}, "r²SCAN+rVV10 against rev-vdW-DF2": {"on_each_member's_sign": {"agree": 3, "disagree": 0}, "on_each_pair's_order": {"agree": 2, "disagree": 0, "too_close_to_tell": 1}, "mean_difference": 0.0, "mean_absolute_difference_as_percent_of_the_mean_size": 25.8, "mean_absolute_difference_in_changes_between_members_as_percent_of_their_mean_size": 71.4}, "optB88-vdW against rev-vdW-DF2": {"on_each_member's_sign": {"agree": 3, "disagree": 0}, "on_each_pair's_order": {"agree": 1, "disagree": 0, "too_close_to_tell": 2}, "mean_difference": -0.0133, "mean_absolute_difference_as_percent_of_the_mean_size": 38.7, "mean_absolute_difference_in_changes_between_members_as_percent_of_their_mean_size": 85.7}, "RPBE against rev-vdW-DF2": {"on_each_member's_sign": {"agree": 2, "disagree": 0, "too_close_to_tell": 1}, "on_each_pair's_order": {"agree": 1, "disagree": 1, "too_close_to_tell": 1}, "mean_difference": -0.0467, "mean_absolute_difference_as_percent_of_the_mean_size": 125.8, "mean_absolute_difference_in_changes_between_members_as_percent_of_their_mean_size": 261.9}}}, {"quantity": "the barrier, as the rise from the reactants to the highest of them, the top and the products, in eV", "methods_and_checks": ["Plane-wave PAW DFT. rev-vdW-DF2 made the structures and vibrations, from starts that learned potentials proposed, and r²SCAN+rVV10, optB88-vdW and RPBE are single points on those structures. optB88-vdW is close kin to rev-vdW-DF2, so their agreement shows little, and RPBE has no dispersion, so it binds large fragments too weakly. A star marks what is adsorbed. Each fragment is alone in its cell on a clean face, where a film that grows is crowded and rough. Energies are electronic, with no zero-point energy unless they say so. Against 15 barriers of small molecules on Ru, Rh, Ir and NiAl, derived from measurements (three are those of functionals that match molecular beams, one of them RPBE), the mean absolute error was 0.41 eV (46% of the mean size) in rev-vdW-DF2, 0.50 (55%) in r²SCAN+rVV10, 0.35 (39%) in optB88-vdW and 0.16 (18%) in RPBE. On average rev-vdW-DF2 put the 7 from the gas 0.56 eV (77%) too low, the 5 splittings on the surface 0.29 eV (31%) too low and the 3 recombinations 0.28 eV (22%) too high. In rev-vdW-DF2, 29 differences between them of over 0.2 eV (0.87 on average) were 58% off, and 86% had the right sign. So rev-vdW-DF2 missed our pass mark (0.2 eV and 25%, with differences under 50% off and 85% right in sign). RPBE met it. Trends between faces are barely tested. No measured case had a halogen, a precursor or a large ligand, or was on Mo or a silicide. In all 26 whole reactions that were checked against tabulated enthalpies (of metal halides, carbonyls and RuO₄), all four methods put the way from the gaseous precursor to the film too far uphill, by a mean 1.6 to 1.9 eV a molecule (47% to 57% of the mean size). Their spread doesn't show this error, and how it's shared among the steps is unknown."], "members": [{"member": "Ru(0001)", "rev-vdW-DF2": 0.29, "r²SCAN+rVV10": 0.32, "optB88-vdW": 0.26, "RPBE": 0.26}, {"member": "Ru(10-11)", "rev-vdW-DF2": 0.07, "r²SCAN+rVV10": 0.11, "optB88-vdW": 0.0, "RPBE": 0.0}, {"member": "Ru(10-15)", "rev-vdW-DF2": 0.14, "r²SCAN+rVV10": 0.13, "optB88-vdW": 0.15, "RPBE": 0.13}], "agreement": {"margin": 0.05, "all methods but RPBE": {"on_each_member's_sign": {"agree": 2, "disagree": 0, "too_close_to_tell": 1}, "on_each_pair's_order": {"agree": 2, "disagree": 0, "too_close_to_tell": 1}}, "all methods": {"on_each_member's_sign": {"agree": 2, "disagree": 0, "too_close_to_tell": 1}, "on_each_pair's_order": {"agree": 2, "disagree": 0, "too_close_to_tell": 1}}, "r²SCAN+rVV10 against rev-vdW-DF2": {"on_each_member's_sign": {"agree": 3, "disagree": 0}, "on_each_pair's_order": {"agree": 2, "disagree": 0, "too_close_to_tell": 1}, "mean_difference": 0.02, "mean_absolute_difference_as_percent_of_the_mean_size": 16.0, "mean_absolute_difference_in_changes_between_members_as_percent_of_their_mean_size": 22.7}, "optB88-vdW against rev-vdW-DF2": {"on_each_member's_sign": {"agree": 2, "disagree": 0, "too_close_to_tell": 1}, "on_each_pair's_order": {"agree": 3, "disagree": 0}, "mean_difference": -0.03, "mean_absolute_difference_as_percent_of_the_mean_size": 22.0, "mean_absolute_difference_in_changes_between_members_as_percent_of_their_mean_size": 36.4}, "RPBE against rev-vdW-DF2": {"on_each_member's_sign": {"agree": 2, "disagree": 0, "too_close_to_tell": 1}, "on_each_pair's_order": {"agree": 3, "disagree": 0}, "mean_difference": -0.0367, "mean_absolute_difference_as_percent_of_the_mean_size": 22.0, "mean_absolute_difference_in_changes_between_members_as_percent_of_their_mean_size": 27.3}}}]}